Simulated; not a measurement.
{"formula": "KMg4Mn6O15", "space_group": "Im-3m", "property": "relaxed structure and formation energy", "method": {"name": "r²SCAN+U (U = 1.7 eV on Mn)", "program": "dft", "known_error": "On oxides and halides with a U in our tests, it missed measured formation enthalpies by 0.03 eV per atom and volumes by 1% on average. Its competing phases and elements may have used one too. Put on one zero, their energies agreed within 0.13 meV per atom in nine of ten, but about one magnetic run in fifty ended in another state."}, "notes": ["A learned potential took the relaxation's first steps, and DFT finished it. No distortion of lower symmetry was looked for, except any that an order of spins or orbitals brings, so the crystal may be unstable against one.", "The hull is built from a list of measured and predicted phases of these elements, in the same method. Most of those were relaxed by a learned potential and then loosely by DFT, which in a few left the potential's cell as it was.", "The energies of the metals with a U, and of O₂, F₂ and Cl₂, each have a shift that is fitted to measured formation enthalpies.", "A label such as O1 counts that element's sites, in the structure's order.", "The formation energy is relative to bcc K, hcp Mg, Mn's fitted energy and O₂'s fitted energy.", "Our list of phases has no other structure of this formula, so none was compared.", "r²SCAN+U can choose the wrong magnetic order, or give one to a crystal that really has none."], "caution": "Some of these results are doubtful; see the notes after them.", "structure": {"cell": {"a": 8.274}, "sites": [["K", "2a", 0, 0, 0], ["Mg", "8c", 0.25, 0.25, 0.25], ["Mn", "12d", 0.25, 0, 0.5], ["O", "6b", 0, 0.5, 0.5], ["O", "24h", 0, 0.2691, 0.2691]], "relaxed_in": "r²SCAN+U (U = 1.7 eV on Mn)", "before_relaxation": {"source": "a calculated one from the Materials Cloud three-dimensional crystals database, as copied in the data set Massive Atomic Diversity", "space_group": "Im-3m", "cell": {"a": 8.226}, "sites": [["K", "2a", 0, 0, 0], ["Mg", "8c", 0.25, 0.25, 0.25], ["Mn", "12d", 0.25, 0, 0.5], ["O", "6b", 0, 0.5, 0.5], ["O", "24h", 0, 0.2693, 0.2693]]}}, "values": {"formation_energy_eV_per_atom": -2.34, "energy_above_hull_meV_per_atom": 0, "band_gap_eV": 0.0, "states_at_fermi_level_per_eV_per_atom": 0.04, "unenhanced_sommerfeld_coefficient_mJ_per_K2_per_mol_of_atoms": 0.11, "density_g_per_cm3": 4.14, "volume_Å3_per_atom": 10.89, "magnetic_order": "ferromagnetic", "kind_of_order_is_decided_in_this_method": true, "net_moment_μB_per_formula_unit": 21.0, "dimensions_of_bonding": 3, "is_polar": false, "nearest_neighbours_Å": {"Mn–O": 1.92, "Mg–O": 2.08, "K–O": 3.15}, "neighbours": {"K": "12 O at 3.15 Å [KO₁₂ cuboctahedron]", "Mg": "6 O at 2.08 Å [MgO₆ octahedron, angles 82 to 98°]", "Mn": "6 O (4 at 1.92 and 2 at 2.07 Å) [MnO₆ octahedron, angles 85 to 95°]", "O1": "4 Mn at 2.07 Å", "O2": "2 Mn at 1.92 Å, 2 Mg at 2.08 Å and 1 K at 3.15 Å"}, "shortest_distances_of_other_pairs_Å": {"Mg–Mn": 2.93, "Mn–Mn": 2.93, "K–Mg": 3.58}, "lowest_mixture_of_other_formulas": [{"formula": "Mg2MnO4", "space_group": "P4_122", "share_of_atoms": 0.404, "formation_energy_eV_per_atom": -2.598, "structure_is_by_analogy": true}, {"formula": "MgMn2O4", "space_group": "I4_1/amd", "share_of_atoms": 0.269, "formation_energy_eV_per_atom": -2.335, "structure_is_from": "the Materials Project"}, {"formula": "KMn2O4", "space_group": "Pmmn", "share_of_atoms": 0.202, "formation_energy_eV_per_atom": -2.007, "structure_is_by_analogy": true}, {"formula": "KMn4O8", "space_group": "I4/m", "share_of_atoms": 0.125, "formation_energy_eV_per_atom": -1.964, "structure_is_from": "the Materials Project"}], "energy_above_that_mixture_meV_per_atom": -11}, "notes_on_the_results": {"notes": ["The states at the Fermi level are averaged over about 0.1 eV. Its bands overlap so little that this average may be what gives it most of them, so they and the Sommerfeld coefficient are only rough.", "Through its 6 O, Mg shares edges with 6 Mn, and corners with 6 Mg (Mg–O–Mg 168°). Through its 6 O, Mn shares edges with 4 Mg and 4 Mn, and corners with 2 Mn (Mn–O–Mn 180°). That count leaves out K.", "The relaxed crystal is itself among the listed phases, one from OQMD.", "Occupations of the d shells' natural orbitals, out of 1 for each spin, with U = 1.7 eV on Mn: Mn, majority 1.00, 0.99 × 2, 0.77, 0.50 and minority 0.28, 0.20, 0.10, 0.09 × 2.", "The electrons with a U may settle in several states, and this is the lowest that a search found in this cell.", "Any gap is under 0.05 eV, as the valence and conduction bands touch or nearly do.", "The crystal comes out as a metal with its U, which suits insulators: a U favours moments, and an order of charges or orbitals that would open a gap can be missed."]}, "run_times": {"relaxation_and_ground_state": ["The learned potential PET-OMat, first guess at the structure, which DFT may not use (26 atoms): 9 s on 4 vCPUs (AMD EPYC).", "r²SCAN+U single point, 7 runs (26 atoms, spin-polarised): from 9 s (3×3×3 k-mesh, light settings) to 32 s (4×4×4 k-mesh, light settings) on 4 vCPUs (AMD EPYC), summing to 2.1 min.", "r²SCAN+U single point, 7 runs (spin-polarised): from 12 s (52 atoms, 32 k-points, light settings) to 33 s (52 atoms, 108 k-points) on 16 vCPUs (AMD EPYC), summing to 2.3 min.", "r²SCAN+U search for the lowest filling of the orbitals, 2 runs (26 atoms, 2×2×2 k-mesh, spin-polarised, light settings): 10 to 11 s each on 4 vCPUs (AMD EPYC).", "r²SCAN+U relaxation, 3 runs (spin-polarised): from 16 s (26 atoms, 4×4×4 k-mesh, 5 steps) to 71 s (52 atoms, 108 k-points, 7 steps) on 16 vCPUs (AMD EPYC), summing to 2.4 min.", "r²SCAN+U single point with band energies, 6 runs (26 atoms, 6×6×6 k-mesh, spin-polarised): from 17 s (bands at 31 k-points) to 43 s (bands at 110 k-points) on 16 vCPUs (AMD EPYC), summing to 2.5 min.", "Together these used 2.1 vCPU-hours."]}}